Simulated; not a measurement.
{"material": "amorphous Be₀.₉Ti₀.₁O₁.₁ on monolayer WSe₂", "family": "amorphous insulators on monolayer channels", "design": {"channel": "WSe2", "host": "Be", "guest": "Ti", "share": 0.1, "nitrogen": 0}, "what": "one periodic stack of amorphous Be₀.₉Ti₀.₁O₁.₁ and monolayer WSe₂, with two interfaces", "formula": "Be72Ti8W12H8O92Se24", "method": "A stack is periodic, with one perfect trigonal prismatic sheet of 12 formula units between the two faces of a film of the insulator. The film was melted and quenched alone by the learned potential PET-MAD, with every mass set to 25 u, and four hydrogens on each face, which extra anions balance (two H₂O in an oxide). Restraints kept it within 21 Å, the anions apart, and each hydrogen on an anion near its face. That potential, with D3's dispersion, laid the sheet on the film and set the stack's height. Then r²SCAN+rVV10 relaxed its atoms for up to about eight steps at Γ, and r²SCAN at one other k-point lined up the sheet and the film's middle by the potentials at their atoms. The insulator's edges are medians over 6 cells of the glass alone, which PET-MAD quenched and r²SCAN relaxed. They are from PBE0 with 1/ε∞ of exact exchange, in one snapshot of PET-MAD's zero-point and 300 K vibrations. The sheet is cut from the 2H crystal, as r²SCAN+rVV10 relaxes that. Its edges are the free sheet's in HSE06, each moved as spin–orbit coupling moves r²SCAN's. The code is our DFT code, but for the crystal, the spin–orbit shifts and the glass's ε∞, which are VASP's.", "check_against_measurements": {"summary": "This method failed its check, against 20 barriers for holes by photoemission on MoS₂ and WS₂ of one or more layers. A change of insulator was 1.31 eV off (root mean square), where 0.5 was allowed and predicting no change gives 1.28. The values were 1.0 eV off, and the worst, one each of TiO₂ and ZnO, 2.5 eV. Three changes of channel on silica were 0.95 eV off, against 0.57. Six conduction edges by internal photoemission were from 0.4 eV too low to 1.4 eV too high. These figures are from before hydrogen was tethered to the anions in the melt. The channel's gap, which the barrier for electrons subtracts, is unchecked, as are the density, the permittivity and the bonds.", "properties": {}}, "caveats": ["The barriers rest on the dipoles of the film's faces, which the potential and the assumed amount of hydrogen set, and the standard errors leave that out. The potential feels no long-range field, and nothing keeps a film unpolarised. So a stack's barriers are for the film's middle, between faces whose own can differ by 2 eV. An insulator that is grown on a sheet may meet it quite differently, and its screening of the sheet's gap isn't included.", "A stack has a gap if r²SCAN gives it over 0.3 eV at its one k-point. The others are averaged in, and the mean is unsound if they are the majority.", "By our own rule, a cell is partly crystallised if its cations' strongest Bragg peak is over half a perfect crystal's. Glassy ones have 0.15 to 0.4 of it, and some lie between.", "The hybrid's gaps of these glasses can miss those of real films by about 2 eV either way. Silica's is 9.9 eV against a measured 8.9 (Afanas'ev and Stesmans, 2000).", "The quick quench leaves defects in some films, such as molecules of water, or silicon with under four anions."], "this_stack": {"electron_barrier_ev": 1.438, "hole_barrier_ev": 3.474, "r2scan_gap_at_one_k_point_ev": 2.042}, "mean_of_all_stacks": {"electron_barrier_ev": 1.904, "hole_barrier_ev": 3.011, "percent_with_a_gap": 100.0}, "partly_crystallised": false, "strongest_bragg_peak_of_the_cations": 0.149, "closest_pair_across_without_hydrogen": {"atoms": "Se–O", "angstrom": 3.0}, "hydrogens_on_no_anion": 0, "oxygens_with_two_or_more_hydrogens": 1, "quench_ps": 15.0, "structure_from_learned_potential": {"lattice_angstrom": [[11.424, 0.0, 0.0], [-5.712, 9.894, 0.0], [0.0, 0.0, 23.36]], "sites_fractional": [["W", 0.1784, 0.6637, 0.0593], ["Se", 0.8446, 0.3298, 0.9877], ["Se", 0.8452, 0.3299, 0.1298], ["W", 0.345, 0.9974, 0.0598], ["Se", 0.0118, 0.6638, 0.9879], ["Se", 0.0117, 0.664, 0.1303], ["W", 0.1776, 0.1632, 0.0594], ["Se", 0.8446, 0.8301, 0.9877], ["Se", 0.8432, 0.8294, 0.1295], ["W", 0.3445, 0.4972, 0.0588], ["Se", 0.0115, 0.1632, 0.9876], ["Se", 0.0113, 0.1635, 0.1304], ["W", 0.5108, 0.831, 0.0592], ["Se", 0.1783, 0.4976, 0.9876], ["Se", 0.1782, 0.4963, 0.1299], ["W", 0.5114, 0.3296, 0.059], ["Se", 0.1785, 0.997, 0.9883], ["Se", 0.1779, 0.997, 0.1306], ["W", 0.6773, 0.6637, 0.0586], ["Se", 0.3446, 0.3297, 0.9884], ["Se", 0.345, 0.3309, 0.1298], ["W", 0.8446, 0.9971, 0.059], ["Se", 0.5112, 0.6649, 0.9882], ["Se", 0.5109, 0.6637, 0.1301], ["W", 0.6776, 0.1634, 0.0591], ["Se", 0.3443, 0.8315, 0.9886], ["Se", 0.3445, 0.83, 0.1307], ["W", 0.8453, 0.4967, 0.0589], ["Se", 0.511, 0.1629, 0.9878], ["Se", 0.512, 0.1644, 0.1308], ["W", 0.0112, 0.8305, 0.0592], ["Se", 0.6784, 0.4966, 0.9879], ["Se", 0.6784, 0.4978, 0.1294], ["W", 0.0117, 0.3299, 0.0588], ["Se", 0.6775, 0.9968, 0.9879], ["Se", 0.6779, 0.997, 0.1305], ["Be", 0.6556, 0.1632, 0.7778], ["O", 0.413, 0.2721, 0.4087], ["O", 0.5056, 0.5763, 0.2822], ["O", 0.6875, 0.6033, 0.5021], ["O", 0.9124, 0.9472, 0.6937], ["O", 0.7485, 0.4122, 0.5048], ["O", 0.2051, 0.0944, 0.3326], ["O", 0.3296, 0.5663, 0.6816], ["Be", 0.0959, 0.8319, 0.5426], ["Ti", 0.9219, 0.9956, 0.3], ["Be", 0.6624, 0.4696, 0.5275], ["Be", 0.9271, 0.9864, 0.6297], ["Be", 0.2732, 0.8819, 0.4127], ["O", 0.7351, 0.1802, 0.4987], ["O", 0.5572, 0.6561, 0.7328], ["O", 0.125, 0.916, 0.6603], ["O", 0.27, 0.2791, 0.8452], ["O", 0.4712, 0.6424, 0.4709], ["Be", 0.5197, 0.8077, 0.5882], ["O", 0.1668, 0.613, 0.788], ["Be", 0.9748, 0.4585, 0.2717], ["O", 0.7967, 0.1801, 0.7695], ["Be", 0.6733, 0.7963, 0.754], ["Be", 0.8351, 0.4725, 0.4516], ["O", 0.6399, 0.2875, 0.7654], ["O", 0.5802, 0.3803, 0.2631], ["Be", 0.2157, 0.5927, 0.6619], ["Be", 0.9004, 0.9007, 0.5302], ["O", 0.2154, 0.262, 0.6989], ["Be", 0.9037, 0.2002, 0.3258], ["O", 0.4545, 0.0465, 0.5244], ["O", 0.3376, 0.6672, 0.335], ["O", 0.5729, 0.9229, 0.3558], ["O", 0.7333, 0.6424, 0.6281], ["Be", 0.0342, 0.5922, 0.8099], ["Be", 0.5268, 0.9031, 0.759], ["Be", 0.493, 0.6285, 0.6645], ["O", 0.4742, 0.4721, 0.6635], ["O", 0.2153, 0.98, 0.5531], ["O", 0.7237, 0.7606, 0.4154], ["Be", 0.8014, 0.3047, 0.3613], ["O", 0.168, 0.7544, 0.5625], ["Be", 0.382, 0.017, 0.7602], ["O", 0.1968, 0.7119, 0.677], ["O", 0.4832, 0.4021, 0.7723], ["O", 0.9474, 0.5988, 0.6253], ["Be", 0.3089, 0.2275, 0.4599], ["O", 0.3319, 0.8897, 0.3497], ["Be", 0.3163, 0.164, 0.2852], ["Be", 0.9178, 0.958, 0.7609], ["Be", 0.4336, 0.1168, 0.6593], ["Be", 0.6328, 0.0638, 0.3843], ["O", 0.7014, 0.4428, 0.6735], ["Be", 0.2711, 0.5202, 0.3624], ["Be", 0.1679, 0.4476, 0.5748], ["Be", 0.1067, 0.2398, 0.75], ["O", 0.5511, 0.5349, 0.3955], ["O", 0.226, 0.3675, 0.6048], ["O", 0.5527, 0.1157, 0.4193], ["Be", 0.9423, 0.4629, 0.6326], ["O", 0.0012, 0.9561, 0.2418], ["Be", 0.0992, 0.6613, 0.6148], ["Ti", 0.3345, 0.6599, 0.4864], ["O", 0.103, 0.5069, 0.6169], ["O", 0.421, 0.1168, 0.2837], ["Be", 0.8332, 0.606, 0.6557], ["O", 0.1115, 0.8386, 0.4051], ["O", 0.9132, 0.4491, 0.7981], ["Be", 0.492, 0.2641, 0.7756], ["O", 0.073, 0.3502, 0.7619], ["Be", 0.2215, 0.8636, 0.683], ["Be", 0.6296, 0.0711, 0.632], ["Be", 0.1574, 0.2278, 0.6307], ["O", 0.79, 0.1611, 0.3839], ["O", 0.3081, 0.4035, 0.3491], ["O", 0.6871, 0.3124, 0.3292], ["O", 0.886, 0.3912, 0.4191], ["Be", 0.7343, 0.4544, 0.2935], ["Be", 0.441, 0.1518, 0.4138], ["Be", 0.3325, 0.959, 0.2937], ["O", 0.2262, 0.843, 0.2562], ["Be", 0.5706, 0.425, 0.8356], ["Be", 0.4149, 0.8177, 0.3702], ["Be", 0.192, 0.2475, 0.3182], ["O", 0.1544, 0.1547, 0.4471], ["Be", 0.8459, 0.8959, 0.4243], ["O", 0.9893, 0.2517, 0.4674], ["Be", 0.4242, 0.2721, 0.5762], ["O", 0.7297, 0.5307, 0.8145], ["O", 0.4797, 0.255, 0.8445], ["Be", 0.33, 0.0714, 0.5096], ["O", 0.9564, 0.8022, 0.5209], ["Ti", 0.8656, 0.7029, 0.7961], ["O", 0.891, 0.3798, 0.6967], ["O", 0.7695, 0.1115, 0.6607], ["Be", 0.3146, 0.2051, 0.6937], ["O", 0.5847, 0.1793, 0.6438], ["O", 0.3666, 0.2265, 0.5176], ["Ti", 0.7857, 0.4459, 0.7472], ["O", 0.0362, 0.1846, 0.3193], ["O", 0.0277, 0.7215, 0.8292], ["Be", 0.382, 0.4272, 0.8199], ["O", 0.338, 0.7904, 0.4379], ["O", 0.3036, 0.033, 0.44], ["O", 0.8039, 0.0663, 0.2878], ["O", 0.3718, 0.7032, 0.8816], ["Be", 0.1065, 0.3957, 0.46], ["O", 0.8756, 0.6482, 0.7255], ["O", 0.0737, 0.088, 0.608], ["O", 0.035, 0.8989, 0.7679], ["Be", 0.0185, 0.4659, 0.3765], ["Be", 0.1109, 0.0379, 0.8013], ["O", 0.9029, 0.9838, 0.4776], ["O", 0.5781, 0.3847, 0.5827], ["O", 0.3277, 0.5141, 0.7929], ["O", 0.3007, 0.2824, 0.2651], ["O", 0.5048, 0.5023, 0.8664], ["O", 0.952, 0.9469, 0.3739], ["Be", 0.6133, 0.4944, 0.6341], ["Be", 0.1837, 0.4874, 0.7833], ["O", 0.3425, 0.1806, 0.6303], ["O", 0.6652, 0.9219, 0.7424], ["O", 0.3577, 0.9602, 0.6493], ["O", 0.5466, 0.9474, 0.5979], ["Be", 0.9258, 0.33, 0.7605], ["O", 0.2501, 0.8768, 0.7565], ["Be", 0.6812, 0.9345, 0.314], ["O", 0.7959, 0.8207, 0.7914], ["Be", 0.5604, 0.247, 0.292], ["O", 0.1521, 0.4749, 0.4032], ["Be", 0.5836, 0.1096, 0.484], ["O", 0.7343, 0.8346, 0.3048], ["O", 0.8931, 0.6205, 0.4393], ["Be", 0.0064, 0.6892, 0.3961], ["O", 0.0529, 0.6158, 0.3536], ["O", 0.3863, 0.1464, 0.7312], ["O", 0.5188, 0.03, 0.7742], ["Be", 0.4049, 0.633, 0.749], ["Be", 0.6654, 0.3301, 0.625], ["Be", 0.3268, 0.1765, 0.8512], ["O", 0.8112, 0.3343, 0.5992], ["O", 0.3805, 0.7431, 0.5574], ["O", 0.8561, 0.4772, 0.25], ["Ti", 0.1976, 0.6981, 0.2999], ["O", 0.187, 0.4852, 0.5111], ["O", 0.9396, 0.3558, 0.321], ["Be", 0.8443, 0.6783, 0.4875], ["Be", 0.7153, 0.7562, 0.607], ["O", 0.2182, 0.0277, 0.8358], ["Ti", 0.1335, 0.0104, 0.3986], ["Ti", 0.67, 0.6623, 0.3421], ["O", 0.4049, 0.7666, 0.7531], ["Ti", 0.3594, 0.9026, 0.575], ["O", 0.7698, 0.5972, 0.3206], ["Be", 0.7715, 0.3056, 0.5345], ["O", 0.0314, 0.1062, 0.7845], ["Be", 0.3111, 0.423, 0.6612], ["Be", 0.144, 0.8707, 0.8031], ["O", 0.1201, 0.557, 0.2531], ["Be", 0.0133, 0.1329, 0.4683], ["Be", 0.3891, 0.4257, 0.2885], ["Be", 0.2581, 0.7395, 0.749], ["Be", 0.1789, 0.0304, 0.6104], ["Be", 0.8471, 0.2323, 0.4473], ["Be", 0.7595, 0.0682, 0.724], ["O", 0.5703, 0.7268, 0.6176], ["Be", 0.4273, 0.4027, 0.3869], ["Be", 0.8149, 0.2591, 0.6553], ["Be", 0.0193, 0.9029, 0.7006], ["Be", 0.6069, 0.6348, 0.4525], ["Be", 0.523, 0.5066, 0.7271], ["O", 0.8263, 0.8942, 0.5855], ["H", 0.0542, 0.9118, 0.2457], ["H", 0.8902, 0.5587, 0.2279], ["H", 0.4634, 0.6316, 0.288], ["H", 0.5614, 0.3913, 0.2242], ["H", 0.4799, 0.4848, 0.906], ["H", 0.3066, 0.71, 0.8576], ["H", 0.1782, 0.2552, 0.8523], ["H", 0.3867, 0.6395, 0.8599]]}, "structure_after_r2scan": {"lattice_angstrom": [[11.424, 0.0, 0.0], [-5.712, 9.894, 0.0], [0.0, 0.0, 23.36]], "sites_fractional": [["W", 0.2371, 0.6584, 0.0574], ["Se", 0.9038, 0.3243, 0.985], ["Se", 0.9047, 0.3257, 0.1281], ["W", 0.4038, 0.9921, 0.0578], ["Se", 0.0717, 0.6585, 0.9849], ["Se", 0.0695, 0.6587, 0.1281], ["W", 0.2356, 0.1572, 0.0572], ["Se", 0.9043, 0.8255, 0.9841], ["Se", 0.9021, 0.8229, 0.1268], ["W", 0.4037, 0.4926, 0.0569], ["Se", 0.0703, 0.1583, 0.9851], ["Se", 0.0692, 0.1582, 0.1283], ["W", 0.5704, 0.8265, 0.0573], ["Se", 0.2374, 0.4928, 0.9851], ["Se", 0.2375, 0.4917, 0.1288], ["W", 0.5712, 0.3243, 0.0564], ["Se", 0.2384, 0.9921, 0.9855], ["Se", 0.2356, 0.9913, 0.1289], ["W", 0.737, 0.6582, 0.0554], ["Se", 0.4029, 0.3233, 0.9865], ["Se", 0.4042, 0.3254, 0.1278], ["W", 0.9031, 0.9914, 0.0563], ["Se", 0.5707, 0.6612, 0.9861], ["Se", 0.5717, 0.6589, 0.1281], ["W", 0.7374, 0.1579, 0.0569], ["Se", 0.4032, 0.8258, 0.9861], ["Se", 0.4036, 0.8249, 0.1294], ["W", 0.9042, 0.4918, 0.056], ["Se", 0.5703, 0.1568, 0.9853], ["Se", 0.5716, 0.1592, 0.1289], ["W", 0.0705, 0.825, 0.0562], ["Se", 0.7367, 0.4905, 0.984], ["Se", 0.7372, 0.4928, 0.1267], ["W", 0.0712, 0.3255, 0.0567], ["Se", 0.7359, 0.9912, 0.9849], ["Se", 0.7381, 0.992, 0.1287], ["Be", 0.6389, 0.164, 0.7807], ["O", 0.3993, 0.2723, 0.4084], ["O", 0.4936, 0.5743, 0.2807], ["O", 0.6721, 0.6027, 0.5015], ["O", 0.8954, 0.9448, 0.6938], ["O", 0.7416, 0.4186, 0.5068], ["O", 0.1928, 0.095, 0.3315], ["O", 0.3143, 0.5675, 0.6831], ["Be", 0.08, 0.8313, 0.5425], ["Ti", 0.908, 0.9955, 0.2988], ["Be", 0.6504, 0.4718, 0.5287], ["Be", 0.9106, 0.9865, 0.63], ["Be", 0.2584, 0.882, 0.4123], ["O", 0.7216, 0.1832, 0.4993], ["O", 0.5409, 0.6569, 0.7349], ["O", 0.1075, 0.914, 0.6604], ["O", 0.2531, 0.2792, 0.8472], ["O", 0.4575, 0.6439, 0.4696], ["Be", 0.5037, 0.8079, 0.5894], ["O", 0.1487, 0.612, 0.7889], ["Be", 0.9666, 0.4573, 0.2714], ["O", 0.7798, 0.1813, 0.7713], ["Be", 0.6544, 0.7967, 0.7587], ["Be", 0.823, 0.4746, 0.4517], ["O", 0.6233, 0.2878, 0.7667], ["O", 0.5745, 0.3786, 0.2586], ["Be", 0.1999, 0.5929, 0.6635], ["Be", 0.8845, 0.9002, 0.5299], ["O", 0.2004, 0.2638, 0.7001], ["Be", 0.8917, 0.2005, 0.3253], ["O", 0.4392, 0.0474, 0.5247], ["O", 0.3277, 0.6683, 0.3367], ["O", 0.5602, 0.9235, 0.3567], ["O", 0.7178, 0.642, 0.6288], ["Be", 0.0178, 0.5919, 0.812], ["Be", 0.5113, 0.9034, 0.7637], ["Be", 0.4783, 0.6305, 0.6666], ["O", 0.4598, 0.4733, 0.6651], ["O", 0.1992, 0.9801, 0.5532], ["O", 0.7127, 0.76, 0.4153], ["Be", 0.7892, 0.3058, 0.3611], ["O", 0.1525, 0.7546, 0.5633], ["Be", 0.3649, 0.0176, 0.7625], ["O", 0.181, 0.7123, 0.6775], ["O", 0.466, 0.4019, 0.7737], ["O", 0.9323, 0.5994, 0.627], ["Be", 0.2947, 0.2279, 0.4597], ["O", 0.3191, 0.8905, 0.35], ["Be", 0.3039, 0.1627, 0.2834], ["Be", 0.9019, 0.958, 0.761], ["Be", 0.4168, 0.1162, 0.6605], ["Be", 0.6198, 0.0649, 0.3848], ["O", 0.6852, 0.4414, 0.6745], ["Be", 0.2596, 0.5208, 0.3628], ["Be", 0.1535, 0.4487, 0.5756], ["Be", 0.0925, 0.2409, 0.7522], ["O", 0.5365, 0.5355, 0.3943], ["O", 0.2119, 0.3685, 0.6055], ["O", 0.5387, 0.116, 0.42], ["Be", 0.9275, 0.4637, 0.6344], ["O", 0.9894, 0.9574, 0.2413], ["Be", 0.0842, 0.663, 0.6162], ["Ti", 0.3206, 0.6613, 0.4865], ["O", 0.0875, 0.5065, 0.618], ["O", 0.4096, 0.1166, 0.2832], ["Be", 0.817, 0.6055, 0.6571], ["O", 0.0973, 0.8388, 0.4035], ["O", 0.8961, 0.4488, 0.7998], ["Be", 0.4757, 0.2642, 0.777], ["O", 0.0568, 0.3498, 0.7643], ["Be", 0.2056, 0.8637, 0.684], ["Be", 0.614, 0.0716, 0.6333], ["Be", 0.1429, 0.2284, 0.6312], ["O", 0.7768, 0.1621, 0.3845], ["O", 0.294, 0.4027, 0.348], ["O", 0.6757, 0.3128, 0.3281], ["O", 0.8736, 0.3927, 0.4193], ["Be", 0.7244, 0.4539, 0.2907], ["Be", 0.4262, 0.151, 0.4133], ["Be", 0.3249, 0.9584, 0.2927], ["O", 0.223, 0.841, 0.2544], ["Be", 0.5538, 0.4244, 0.8372], ["Be", 0.4022, 0.8188, 0.371], ["Be", 0.179, 0.2456, 0.3168], ["O", 0.1401, 0.1541, 0.4465], ["Be", 0.8327, 0.8971, 0.4235], ["O", 0.9763, 0.2529, 0.4679], ["Be", 0.4088, 0.2723, 0.5765], ["O", 0.713, 0.5307, 0.8166], ["O", 0.4627, 0.2542, 0.8456], ["Be", 0.3142, 0.0712, 0.5096], ["O", 0.9405, 0.8012, 0.5204], ["Ti", 0.8484, 0.7026, 0.7986], ["O", 0.8768, 0.3804, 0.6983], ["O", 0.753, 0.1115, 0.6625], ["Be", 0.2996, 0.207, 0.6947], ["O", 0.5671, 0.1785, 0.6444], ["O", 0.3513, 0.2263, 0.5177], ["Ti", 0.77, 0.446, 0.7487], ["O", 0.0234, 0.1845, 0.3181], ["O", 0.0111, 0.7217, 0.8303], ["Be", 0.3644, 0.428, 0.8221], ["O", 0.3229, 0.7921, 0.439], ["O", 0.2888, 0.0333, 0.44], ["O", 0.7895, 0.0664, 0.2884], ["O", 0.5235, 0.7764, 0.8601], ["Be", 0.0935, 0.3973, 0.4607], ["O", 0.8564, 0.6448, 0.7277], ["O", 0.0578, 0.0883, 0.6085], ["O", 0.0187, 0.898, 0.7683], ["Be", 0.0065, 0.4668, 0.3762], ["Be", 0.0931, 0.0368, 0.8028], ["O", 0.8888, 0.9845, 0.4772], ["O", 0.5631, 0.3851, 0.5832], ["O", 0.3107, 0.5146, 0.7952], ["O", 0.2897, 0.2826, 0.2638], ["O", 0.4883, 0.5009, 0.8687], ["O", 0.9383, 0.9487, 0.373], ["Be", 0.5974, 0.4943, 0.635], ["Be", 0.1668, 0.4875, 0.7858], ["O", 0.3266, 0.1814, 0.631], ["O", 0.6486, 0.9226, 0.7444], ["O", 0.3414, 0.9599, 0.6497], ["O", 0.5314, 0.9484, 0.5985], ["Be", 0.9104, 0.3304, 0.7627], ["O", 0.2334, 0.8774, 0.7571], ["Be", 0.6679, 0.9346, 0.3145], ["O", 0.7819, 0.8218, 0.7926], ["Be", 0.5501, 0.2468, 0.2896], ["O", 0.1397, 0.4751, 0.4034], ["Be", 0.5697, 0.1105, 0.4848], ["O", 0.7204, 0.8341, 0.3045], ["O", 0.878, 0.6214, 0.4372], ["Be", 0.9924, 0.6891, 0.3942], ["O", 0.0418, 0.6161, 0.3529], ["O", 0.3706, 0.1469, 0.732], ["O", 0.5017, 0.0306, 0.7773], ["Be", 0.3888, 0.634, 0.752], ["Be", 0.6496, 0.3293, 0.6261], ["Be", 0.3095, 0.176, 0.8529], ["O", 0.7959, 0.3341, 0.6009], ["O", 0.366, 0.7435, 0.5578], ["O", 0.8504, 0.4787, 0.2495], ["Ti", 0.1891, 0.6967, 0.2993], ["O", 0.1736, 0.4875, 0.5119], ["O", 0.9279, 0.3556, 0.3215], ["Be", 0.8287, 0.6787, 0.4856], ["Be", 0.7, 0.7565, 0.6081], ["O", 0.2018, 0.0272, 0.8363], ["Ti", 0.1198, 0.0106, 0.3975], ["Ti", 0.6582, 0.6616, 0.3414], ["O", 0.3877, 0.7674, 0.7563], ["Ti", 0.3446, 0.9033, 0.5755], ["O", 0.7569, 0.5958, 0.3189], ["Be", 0.76, 0.3082, 0.5358], ["O", 0.0149, 0.105, 0.7846], ["Be", 0.296, 0.4247, 0.6625], ["Be", 0.1272, 0.8704, 0.804], ["O", 0.1144, 0.5517, 0.2546], ["Be", 0.9999, 0.1337, 0.4681], ["Be", 0.373, 0.4265, 0.2868], ["Be", 0.2416, 0.74, 0.7519], ["Be", 0.1619, 0.0293, 0.6109], ["Be", 0.8341, 0.2341, 0.4476], ["Be", 0.7424, 0.0686, 0.7263], ["O", 0.5549, 0.7277, 0.619], ["Be", 0.4136, 0.4021, 0.3857], ["Be", 0.8026, 0.2599, 0.6569], ["Be", 0.0021, 0.9006, 0.7012], ["Be", 0.5931, 0.6351, 0.4516], ["Be", 0.5083, 0.508, 0.729], ["O", 0.8105, 0.8935, 0.5853], ["H", 0.0417, 0.912, 0.2442], ["H", 0.8811, 0.5567, 0.2253], ["H", 0.4551, 0.6333, 0.2847], ["H", 0.5466, 0.3888, 0.2211], ["H", 0.4593, 0.4741, 0.9074], ["H", 0.4301, 0.7272, 0.8482], ["H", 0.1642, 0.2589, 0.8589], ["H", 0.5334, 0.7088, 0.8813]]}, "definitions": "The barrier for holes is the channel's valence edge less the insulator's, and that for electrons is the insulator's conduction edge less the channel's. By our own rule, the glass's valence edge passes over one filled level for every 20 anions, which in oxides usually puts it 0.2 to 0.7 eV under the highest, and with nitrogen can put it further. Its conduction edge passes over up to as many empty levels that are spread over fewer than ten atoms.", "run_times": ["r²SCAN and HSE06 on the channel in our DFT code, 2 runs (3 to 12 atoms): 24 to 45 s each on 16 vCPUs (AMD EPYC, Intel Xeon).", "melt, quench and vibrations of the glass with PET-MAD, 6 runs (143 atoms): 4,485 to 5,767 s each on 4 vCPUs (AMD EPYC).", "r²SCAN relaxation of the glass in our DFT code, 6 runs (143 atoms): 129 to 551 s each on 16 vCPUs (AMD EPYC, Intel Xeon).", "levels of the glass in our DFT code, once with HSE06 and twice with dielectric-dependent PBE0, 6 runs (143 atoms): 207 to 788 s each on 16 vCPUs (AMD EPYC, Intel Xeon).", "melt and quench of the film with PET-MAD, 16 runs (180 atoms): 1,360 to 6,644 s each on 4 vCPUs (AMD EPYC, Intel Xeon).", "relaxation of the sheet on the film with PET-MAD and D3, 16 runs (216 atoms): 603 to 1,295 s each on 4 vCPUs (AMD EPYC).", "r²SCAN+rVV10 relaxation of the stack in our DFT code, 16 runs (216 atoms): 62 to 134 s each on 16 vCPUs (AMD EPYC, Intel Xeon)."]}